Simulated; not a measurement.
{"formula": "Ca2GaSn4", "space_group": "I4/mmm", "property": "electric field gradients and quadrupole couplings", "method": {"name": "r²SCAN", "program": "dft", "known_error": "In our tests on 74 crystals, 83 quadrupole couplings of various elements lay typically 10% from the measured ones, and within 25% four times in five, though small ones can be far off."}, "notes": ["The gradients are for atoms at rest. Vzz is the tensor's principal value of largest size. A coupling is the size of eQVzz/h, for the isotope's tabulated quadrupole moment Q (Stone, IAEA, INDC(NDS)-0833, 2021).", "Spin–orbit coupling is left out, which can move the gradients at and beside Sn. In our tests it moved some heavy elements' by next to nothing, and Bi's in Bi₂Se₃ by over half.", "The remaining notes are on the crystal's structure and ground state.", "r²SCAN puts grey tin, the reference for Sn, about 0.1 eV per atom too far below white tin, the metal (against the real difference in Mehl et al., arXiv:2010.07168). So a metal's formation energy can be about 0.1 eV too high for each Sn atom, as our fit to measured intermetallics also finds, with a wide scatter. That changes its energy above the hull only where elemental Sn is a competing phase."], "caution": "Some of these results are doubtful; see the notes after them.", "values": {"sites": {"Ca": {"Vzz_1e21_V_per_m2": 1.53, "asymmetry": 0.6, "isotope": "43Ca", "quadrupole_coupling_size_MHz": 1.51, "highest_NQR_line_MHz": 0.312}, "Ga": {"Vzz_1e21_V_per_m2": 4.9, "asymmetry": 0.0, "Vzz_axis": "along c", "isotope": "69Ga", "quadrupole_coupling_size_MHz": 20.2, "highest_NQR_line_MHz": 10.1}, "Sn": {"Vzz_1e21_V_per_m2": -12.9, "asymmetry": 1.0}}}, "structure": {"cell": {"a": 6.227, "c": 9.953}, "sites": [["Ca", "4c", 0, 0.5, 0], ["Ga", "2a", 0, 0, 0], ["Sn", "8f", 0.25, 0.25, 0.25]], "relaxed_in": "r²SCAN", "starting_structure": "a calculated one from the Alexandria database"}, "ground_state": {"method": "r²SCAN", "program": "dft", "energy_above_hull_meV_per_atom": 140, "magnetic_order": "none"}, "notes_on_the_results": {"notes": ["By Löwdin's projections, Ga's p orbital along the axis of Vzz holds 0.53 electrons, and the two across it 0.72 each on average. These counts move charge from anions to cations, so they compare only between sites with like neighbours, and to about 0.03 electron. In our tests an imbalance of under 0.2 electron followed the gradient poorly.", "At Ca and Sn, a coarser mesh of k-points may change the gradient by up to a quarter, or by 0.04 × 10²¹ V/m² where it is small.", "Where the asymmetry is near 1, Vzz's sign and axis say little."]}, "run_times": {"this_property": ["r²SCAN single point with electric field gradients (7 atoms, 13×13×13 k-mesh): 12 s on 16 vCPUs (AMD EPYC).", "r²SCAN single point with electric field gradients (7 atoms, 10×10×10 k-mesh): 20 s on 4 vCPUs (AMD EPYC).", "r²SCAN single point (7 atoms, 8×8×8 k-mesh): 16 s on 4 vCPUs (AMD EPYC).", "Together these used 5.6 vCPU-minutes."]}}